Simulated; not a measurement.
{"formula": "Mg2Te3", "space_group": "C2/c", "property": "electric field gradients and quadrupole couplings", "method": {"name": "r²SCAN+rVV10", "program": "dft", "known_error": "In our tests on 74 crystals, 83 quadrupole couplings of various elements lay typically 10% from the measured ones, and within 25% four times in five, though small ones can be far off."}, "notes": ["The gradients are for atoms at rest. Vzz is the tensor's principal value of largest size. A coupling is the size of eQVzz/h, for the isotope's tabulated quadrupole moment Q (Stone, IAEA, INDC(NDS)-0833, 2021). A site's number counts its element's sites in the structure's order.", "Spin–orbit coupling is left out, which can move the gradients at and beside Te. In our tests it moved some heavy elements' by next to nothing, and Bi's in Bi₂Se₃ by over half.", "The remaining notes are on the crystal's structure and ground state.", "The gap in r²SCAN+rVV10 is typically 20 to 30% too narrow, by our tests."], "caution": "Some of these results are doubtful; see the notes after them.", "values": {"sites": {"Mg": {"Vzz_1e21_V_per_m2": 0.86, "asymmetry": 0.48, "Vzz_axis": "at 86° to its shortest bond (to Te)", "isotope": "25Mg", "quadrupole_coupling_size_MHz": 4.15, "highest_NQR_line_MHz": 1.2}, "Te1": {"Vzz_1e21_V_per_m2": 9.32, "asymmetry": 0.97}, "Te2": {"Vzz_1e21_V_per_m2": 66.3, "asymmetry": 0.15}}}, "structure": {"cell": {"a": 11.907, "b": 6.109, "c": 8.158, "beta": 103.43}, "sites": [["Mg", "8f", 0.12, 0.1897, 0.1001], ["Te", "4e", 0, 0.8727, 0.25], ["Te", "8f", 0.1818, 0.4246, 0.4144]], "relaxed_in": "r²SCAN+rVV10", "starting_structure": "a calculated one from the Open Quantum Materials Database"}, "ground_state": {"method": "r²SCAN+rVV10", "program": "dft", "energy_above_hull_meV_per_atom": 84, "magnetic_order": "none"}, "notes_on_the_results": {"notes": ["Where the asymmetry is near 1, Vzz's sign and axis say little."]}, "run_times": {"this_property": ["r²SCAN+rVV10 single point with electric field gradients (10 atoms, 144 k-points): 11 s on 16 vCPUs (AMD EPYC)."]}}